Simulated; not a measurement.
{"formula": "KRhO2", "space_group": "R-3m", "property": "orbital make-up of the electronic states", "method": {"name": "r²SCAN, with Löwdin's projections of the states", "program": "our DFT code", "known_error": "In our tests on 61 crystals, our DFT code and VASP agreed within 0.05 eV on a centre and 1 point on a share nine times in ten, but another choice of orbitals often changes a share by 10 to 60% of itself, and typically moves a centre by 0.1 eV, or by 0.3 for an early metal's d and 0.7 for a metal's p."}, "notes": ["Our DFT code projects the states on free atoms' orbitals, made orthogonal by Löwdin's method, and our own script averages over energy, so counts and shares are approximate.", "A shell's centre is the mean energy of the middle 80% of its filled states, over all its element's atoms, and its marks are the means around their 10% and 90% points. Its count includes its share of the bonds, so a formally empty shell has one too.", "What a shell has below the lowest energy that is counted, as in the 2s bands of N, O and F, is left out, so its count can be short.", "Energies are from the valence-band top, and states are counted down to −12 eV, or −17 for K 3p. A shell may have gaps between its marks, so its centre is a mean and needn't be a level. Weight in a distant band can pull a mark far out, and the centre too.", "The shares of the highest filled and the lowest empty state are means over any states that are degenerate with them. Those within 0.3 eV can differ, since a flatter band nearby can outweigh that state.", "The rest of the states lies in shells that aren't named, such as most elements' outer s, or in no orbital, as between the atoms. Most metals' empty p shells aren't projected on, so their neighbours' counts and shares take in part of that weight.", "The remaining notes are on the crystal's structure and ground state.", "In our tests on compounds of Rh, Ir, Pd, Pt or Au with oxygen or a halogen, the gap in r²SCAN was typically 30 to 50% narrower than HSE06's, which may itself be too wide."], "caution": "The crystal's structure or ground state is in some doubt; see the notes after the results.", "values": {"filled_shells": {"K 3p": {"electrons_per_atom": 5.9, "centre_eV": -14.02, "lower_mark_eV": -14.7, "upper_mark_eV": -13.7}, "Rh 4d": {"electrons_per_atom": 7.3, "centre_eV": -2.33, "lower_mark_eV": -5.9, "upper_mark_eV": -0.4}, "O 2p": {"electrons_per_atom": 4.9, "centre_eV": -4.2, "lower_mark_eV": -6.1, "upper_mark_eV": -1.4}}, "shares_within_0.3_eV_of_the_valence_band_top_percent": {"Rh 4d": 62, "O 2p": 33, "the rest": 4}, "shares_within_0.3_eV_of_the_conduction_band_bottom_percent": {"Rh 4d": 62, "O 2p": 26, "the rest": 12}, "shares_of_the_highest_filled_state_percent": {"Rh 4d": 59, "O 2p": 33, "the rest": 8}, "shares_of_the_lowest_empty_state_percent": {"Rh 4d": 60, "O 2p": 22, "the rest": 18}}, "structure": {"cell": {"a": 3.194, "c": 17.071}, "sites": [["K", "3a", 0, 0, 0], ["Rh", "3b", 0, 0, 0.5], ["O", "6c", 0, 0, 0.2233]], "relaxed_in": "r²SCAN", "starting_structure": "a calculated one from the Alexandria database"}, "ground_state": {"method": "r²SCAN", "program": "our DFT code", "energy_above_hull_meV_per_atom": 0, "magnetic_order": "none"}, "notes_on_the_results": {"notes": ["The highest energy at which K 3p holds most of the states is −13.48 eV, and the next band begins 6.65 eV above that.", "The remaining notes are on the crystal's structure and ground state.", "Learned potentials relaxed some other structures of this formula and put them higher, and DFT didn't calculate them, so one may still be lower."]}, "run_times": {"this_property": ["Our DFT code, r²SCAN single point with density of states (4 atoms, 9×9×9 k-mesh, 20×20×20 k-mesh for the density of states): 12 s on 4 vCPUs (AMD EPYC)."]}}